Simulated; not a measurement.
{"material": "amorphous Lu₀.₉Al₀.₁O₁.₅ on monolayer MoS₂", "family": "amorphous insulators on monolayer channels", "design": {"channel": "MoS2", "host": "Lu", "guest": "Al", "share": 0.1, "nitrogen": 0}, "what": "one cell of amorphous Lu₀.₉Al₀.₁O₁.₅", "formula": "Al4Lu36O60", "method": "Quenched from the melt with the learned potential PET-MAD, which also gave the vibrations, and relaxed with its cell in r²SCAN (our DFT code). The gap with vibrations is from one snapshot, so its difference from the gap at rest is noisy. A gap is at Γ. It passes over one filled level for every 20 anions, and up to as many empty ones that are spread over fewer than ten atoms. The optical permittivity is from r²SCAN in VASP.", "check_against_measurements": {"summary": "This method failed its check, against 20 barriers for holes by photoemission on MoS₂ and WS₂ of one or more layers. A change of insulator was 1.31 eV off (root mean square), where 0.5 was allowed and predicting no change gives 1.28. The values were 1.0 eV off, and the worst, one each of TiO₂ and ZnO, 2.5 eV. Three changes of channel on silica were 0.95 eV off, against 0.57. Six conduction edges by internal photoemission were from 0.4 eV too low to 1.4 eV too high. These figures are from before hydrogen was tethered to the anions in the melt. The channel's gap, which the barrier for electrons subtracts, is unchecked, as are the density, the permittivity and the bonds.", "properties": {}}, "caveats": ["By our own rule, a cell is partly crystallised if its cations' strongest Bragg peak is over half a perfect crystal's. Glassy ones have 0.15 to 0.4 of it, and some lie between.", "The hybrid's gaps of these glasses can miss those of real films by about 2 eV either way. Silica's is 9.9 eV against a measured 8.9 (Afanas'ev and Stesmans, 2000)."], "quench_ps": 15.0, "partly_crystallised": false, "density_g_cm3": 8.912, "optical_permittivity_zz": 3.634, "gap_ev": {"r2scan": 3.865, "hse06": 5.049, "dielectric_dependent_pbe0": 6.018, "dielectric_dependent_pbe0_with_vibrations": 5.826}, "cations": {"Al": {"anions_around": 4.0, "median_bond_angstrom": 1.776}, "Lu": {"anions_around": 6.278, "median_bond_angstrom": 2.232}}, "largest_force_left_ev_angstrom": 0.03, "structure_from_learned_potential": {"lattice_angstrom": [[11.117, 0.0, 0.0], [0.0, 11.117, 0.0], [0.0, 0.0, 11.117]], "sites_fractional": [["Al", 0.7555, 0.5785, 0.5611], ["Lu", 0.839, 0.5815, 0.8437], ["Al", 0.6839, 0.3281, 0.9936], ["Lu", 0.8174, 0.0921, 0.0271], ["Lu", 0.1888, 0.4127, 0.2853], ["O", 0.3961, 0.5746, 0.1169], ["O", 0.3815, 0.1267, 0.5139], ["Lu", 0.791, 0.8071, 0.1303], ["O", 0.0662, 0.3714, 0.4447], ["O", 0.8368, 0.0583, 0.8413], ["O", 0.8555, 0.4237, 0.2692], ["O", 0.2193, 0.0366, 0.1384], ["O", 0.7481, 0.7111, 0.4747], ["Lu", 0.475, 0.2692, 0.172], ["O", 0.9398, 0.9312, 0.0577], ["O", 0.6977, 0.4613, 0.9048], ["O", 0.7041, 0.4641, 0.4704], ["O", 0.4074, 0.5039, 0.8755], ["Lu", 0.2704, 0.8787, 0.031], ["O", 0.8294, 0.2891, 0.0427], ["Lu", 0.032, 0.3196, 0.8041], ["O", 0.1364, 0.1208, 0.6479], ["Al", 0.1334, 0.0465, 0.7866], ["O", 0.2065, 0.7165, 0.9345], ["Lu", 0.3185, 0.0187, 0.3542], ["O", 0.4263, 0.8603, 0.3604], ["Lu", 0.2501, 0.5387, 0.0055], ["Lu", 0.9066, 0.8769, 0.8713], ["O", 0.1462, 0.1108, 0.3906], ["O", 0.5441, 0.0129, 0.7945], ["O", 0.2598, 0.948, 0.8186], ["O", 0.1113, 0.539, 0.156], ["O", 0.7897, 0.7303, 0.9513], ["Lu", 0.2088, 0.2461, 0.521], ["O", 0.8933, 0.6804, 0.2317], ["Lu", 0.4708, 0.6236, 0.7225], ["Lu", 0.5843, 0.8205, 0.4614], ["Lu", 0.0494, 0.0655, 0.2212], ["O", 0.6352, 0.6654, 0.1709], ["O", 0.6443, 0.9934, 0.504], ["Lu", 0.4895, 0.4505, 0.4518], ["O", 0.3747, 0.186, 0.7727], ["O", 0.8861, 0.972, 0.5548], ["O", 0.0779, 0.2679, 0.1617], ["O", 0.6918, 0.9427, 0.0236], ["Lu", 0.311, 0.7391, 0.4899], ["Lu", 0.5553, 0.5643, 0.0109], ["Lu", 0.1611, 0.7659, 0.7566], ["O", 0.1622, 0.3835, 0.6678], ["O", 0.2737, 0.633, 0.6543], ["Lu", 0.8131, 0.0041, 0.378], ["O", 0.684, 0.9002, 0.2752], ["O", 0.0839, 0.7613, 0.5518], ["Lu", 0.8992, 0.7799, 0.6035], ["O", 0.467, 0.7996, 0.6181], ["O", 0.7601, 0.8528, 0.7307], ["O", 0.608, 0.3989, 0.1127], ["O", 0.4499, 0.8589, 0.0785], ["O", 0.4845, 0.437, 0.6452], ["Lu", 0.3851, 0.0036, 0.6685], ["Lu", 0.7506, 0.5819, 0.2997], ["Lu", 0.7421, 0.0485, 0.6754], ["O", 0.9722, 0.7052, 0.7716], ["O", 0.2015, 0.3677, 0.9128], ["O", 0.3059, 0.3447, 0.1479], ["O", 0.69, 0.5793, 0.6999], ["Lu", 0.6256, 0.8545, 0.8695], ["Lu", 0.083, 0.7078, 0.2651], ["Lu", 0.8779, 0.3532, 0.4917], ["Lu", 0.3301, 0.3705, 0.7661], ["O", 0.635, 0.2065, 0.6308], ["O", 0.0421, 0.9239, 0.7431], ["O", 0.1868, 0.6019, 0.3909], ["O", 0.6099, 0.2501, 0.8769], ["O", 0.6457, 0.1671, 0.1111], ["O", 0.9134, 0.5606, 0.5594], ["O", 0.9993, 0.9155, 0.3386], ["O", 0.7815, 0.1969, 0.4221], ["O", 0.2417, 0.7854, 0.1999], ["Lu", 0.2246, 0.2106, 0.0324], ["Lu", 0.5651, 0.1645, 0.4614], ["Al", 0.4912, 0.1451, 0.8731], ["Lu", 0.1081, 0.5418, 0.5554], ["O", 0.4217, 0.1422, 0.0167], ["O", 0.4694, 0.1056, 0.2831], ["O", 0.0897, 0.1497, 0.8958], ["O", 0.8633, 0.3394, 0.6861], ["O", 0.5708, 0.3167, 0.338], ["O", 0.9699, 0.4628, 0.9155], ["Lu", 0.4363, 0.723, 0.2199], ["Lu", 0.6623, 0.3664, 0.7241], ["O", 0.8623, 0.1085, 0.2205], ["Lu", 0.7468, 0.2694, 0.2439], ["Lu", 0.9676, 0.4134, 0.1025], ["Lu", 0.5585, 0.9962, 0.1526], ["Lu", 0.0788, 0.9709, 0.5213], ["O", 0.5281, 0.7029, 0.8792], ["O", 0.3204, 0.3718, 0.4211], ["O", 0.4764, 0.6357, 0.4094], ["O", 0.2643, 0.9198, 0.5298]]}, "structure_after_r2scan": {"lattice_angstrom": [[11.181, 0.435, -0.079], [0.435, 11.107, -0.136], [-0.079, -0.136, 11.072]], "sites_fractional": [["Al", 0.7463, 0.5786, 0.5599], ["Lu", 0.841, 0.5737, 0.8269], ["Al", 0.6834, 0.3445, 0.9909], ["Lu", 0.8066, 0.0922, 0.017], ["Lu", 0.1971, 0.4052, 0.2912], ["O", 0.3839, 0.6161, 0.1213], ["O", 0.3709, 0.0911, 0.5185], ["Lu", 0.793, 0.8055, 0.1103], ["O", 0.0739, 0.3644, 0.4428], ["O", 0.8337, 0.0605, 0.8275], ["O", 0.8591, 0.4248, 0.2706], ["O", 0.2184, 0.0179, 0.1151], ["O", 0.7387, 0.7083, 0.4687], ["Lu", 0.4805, 0.2761, 0.1716], ["O", 0.9232, 0.9199, 0.038], ["O", 0.6917, 0.4749, 0.9017], ["O", 0.7032, 0.4609, 0.471], ["O", 0.4059, 0.5125, 0.8864], ["Lu", 0.3041, 0.8603, 0.0056], ["O", 0.8268, 0.2937, 0.0425], ["Lu", 0.0398, 0.3249, 0.8036], ["O", 0.1365, 0.112, 0.6493], ["Al", 0.1234, 0.045, 0.7916], ["O", 0.2034, 0.7177, 0.9372], ["Lu", 0.3244, 0.9849, 0.3086], ["O", 0.4416, 0.8573, 0.4072], ["Lu", 0.2459, 0.5363, 0.021], ["Lu", 0.896, 0.8744, 0.8533], ["O", 0.159, 0.0887, 0.3833], ["O", 0.549, 0.0231, 0.7793], ["O", 0.2585, 0.9566, 0.84], ["O", 0.1083, 0.5376, 0.1649], ["O", 0.7797, 0.7293, 0.9247], ["Lu", 0.2147, 0.2254, 0.5191], ["O", 0.8918, 0.6878, 0.2351], ["Lu", 0.4577, 0.6279, 0.7378], ["Lu", 0.591, 0.8331, 0.5175], ["Lu", 0.0582, 0.0667, 0.2134], ["O", 0.6351, 0.6702, 0.1719], ["O", 0.6525, 0.0012, 0.4861], ["Lu", 0.4975, 0.439, 0.4627], ["O", 0.3737, 0.1968, 0.7723], ["O", 0.8947, 0.9664, 0.5445], ["O", 0.0945, 0.264, 0.1637], ["O", 0.6772, 0.9442, 0.9922], ["Lu", 0.3006, 0.7275, 0.4811], ["Lu", 0.5435, 0.5803, 0.0154], ["Lu", 0.163, 0.765, 0.755], ["O", 0.1635, 0.3784, 0.6656], ["O", 0.2722, 0.621, 0.6561], ["Lu", 0.8224, 0.0066, 0.3621], ["O", 0.7028, 0.9196, 0.2433], ["O", 0.0704, 0.7487, 0.5039], ["Lu", 0.8971, 0.7727, 0.5819], ["O", 0.484, 0.8103, 0.6695], ["O", 0.7504, 0.8569, 0.6963], ["O", 0.5977, 0.4105, 0.1102], ["O", 0.4282, 0.8812, 0.1517], ["O", 0.4852, 0.4444, 0.656], ["Lu", 0.3713, 0.9956, 0.6831], ["Lu", 0.758, 0.5917, 0.3], ["Lu", 0.7444, 0.0584, 0.658], ["O", 0.9778, 0.6983, 0.7501], ["O", 0.2038, 0.3715, 0.9119], ["O", 0.31, 0.3601, 0.1362], ["O", 0.6757, 0.5931, 0.6968], ["Lu", 0.6172, 0.8458, 0.837], ["Lu", 0.0775, 0.7149, 0.2957], ["Lu", 0.8865, 0.3534, 0.4913], ["Lu", 0.3294, 0.3824, 0.7655], ["O", 0.6304, 0.2196, 0.6116], ["O", 0.0414, 0.9228, 0.7494], ["O", 0.196, 0.5746, 0.397], ["O", 0.6135, 0.2576, 0.8756], ["O", 0.6486, 0.1725, 0.1158], ["O", 0.9061, 0.5599, 0.5553], ["O", 0.002, 0.9171, 0.3236], ["O", 0.8181, 0.1974, 0.4208], ["O", 0.2449, 0.7996, 0.3037], ["Lu", 0.2342, 0.2069, 0.0249], ["Lu", 0.5308, 0.1547, 0.4547], ["Al", 0.4993, 0.1541, 0.8656], ["Lu", 0.1068, 0.5337, 0.5555], ["O", 0.4324, 0.1424, 0.0104], ["O", 0.456, 0.1089, 0.2731], ["O", 0.0872, 0.1602, 0.8969], ["O", 0.8637, 0.358, 0.6912], ["O", 0.5782, 0.3035, 0.3392], ["O", 0.9669, 0.4638, 0.9226], ["Lu", 0.4587, 0.7222, 0.2538], ["Lu", 0.6626, 0.3687, 0.7215], ["O", 0.8726, 0.1123, 0.2046], ["Lu", 0.754, 0.2719, 0.2475], ["Lu", 0.9707, 0.4088, 0.1079], ["Lu", 0.5621, 0.0049, 0.1369], ["Lu", 0.085, 0.9611, 0.5125], ["O", 0.4835, 0.7412, 0.907], ["O", 0.34, 0.3382, 0.4269], ["O", 0.4706, 0.6213, 0.4255], ["O", 0.2437, 0.8744, 0.6005]]}, "run_times": ["r²SCAN and HSE06 on the channel in our DFT code, 2 runs (3 to 12 atoms): 8 to 30 s each on 16 vCPUs (AMD EPYC, Intel Xeon).", "melt, quench and vibrations of the glass with PET-MAD, 6 runs (100 atoms): 1,459 to 2,030 s each on 4 vCPUs (AMD EPYC, Intel Xeon).", "r²SCAN relaxation of the glass in our DFT code, 6 runs (100 atoms): 178 to 624 s each on 16 vCPUs (AMD EPYC, Intel Xeon).", "levels of the glass in our DFT code, once with HSE06 and twice with dielectric-dependent PBE0, 6 runs (100 atoms): 453 to 827 s each on 16 vCPUs (AMD EPYC, Intel Xeon).", "melt and quench of the film with PET-MAD, 16 runs (122 atoms): 729 to 2,105 s each on 4 vCPUs (AMD EPYC, Intel Xeon).", "relaxation of the sheet on the film with PET-MAD and D3, 16 runs (158 atoms): 280 to 616 s each on 4 vCPUs (AMD EPYC, Intel Xeon).", "r²SCAN+rVV10 relaxation of the stack in our DFT code, 16 runs (158 atoms): 95 to 241 s each on 16 vCPUs (AMD EPYC, Intel Xeon)."]}